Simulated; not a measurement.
{"formula": "Cs2PuTa3O12", "space_group": "R-3m", "property": "Bader charges", "method": {"name": "r²SCAN+U (U = 1 eV on Pu), with Bader's analysis of the density", "program": "our DFT code", "known_error": "In our tests on over 100 crystals, our DFT code's and VASP's mean charges of an element differed by 0.01 e in the median, and by about 0.3 e at most, in perchlorates, where our DFT code's match a calculation with all the electrons."}, "notes": ["Sites are numbered by element in the order of the structure's list, and are given only where an element's atoms differ by 0.05 e or more.", "A Bader charge is not an oxidation state: in a salt it's usually smaller, and in an alloy it also counts how the atoms share the space.", "Our own script averages the atoms' charges, and gives any maximum of the density on a bond between two like atoms of a non-metal or metalloid to those atoms.", "The values leave out spin–orbit coupling.", "The remaining notes are on the crystal's structure and ground state.", "With spin–orbit coupling a gap in r²SCAN+U is usually too narrow, so it needn't be nearer the real one than the gap without.", "r²SCAN+U can choose the wrong magnetic order, or give one to a crystal that really has none."], "caution": "The crystal's structure or ground state is in some doubt; see the notes after the results.", "structure": {"cell": {"a": 7.407, "c": 18.671}, "sites": [["Cs", "6c", 0, 0, 0.3843], ["Pu", "3a", 0, 0, 0], ["Ta", "9d", 0.5, 0, 0.5], ["O", "18h", 0.1244, 0.8756, 0.1852], ["O", "18h", 0.1273, 0.8727, 0.9384]], "relaxed_in": "r²SCAN+U (U = 1 eV on Pu)", "starting_structure": "a calculated one from the Alexandria database"}, "values": {"mean_charges_e": {"Cs": 0.92, "Pu": 2.83, "Ta": 3.06, "O": -1.15}, "charges_of_unlike_sites_e": {"O1": -1.25, "O2": -1.06}, "mean_basin_volumes_Å3": {"Cs": 37.6, "Pu": 12.9, "Ta": 9.0, "O": 15.0}}, "ground_state": {"method": "r²SCAN+U", "program": "our DFT code", "energy_above_hull_meV_per_atom": 36, "magnetic_order": "antiferromagnetic"}, "notes_on_the_results": {"notes": ["The remaining notes are on the crystal's structure and ground state.", "The ground state's moments on plutonium are the spins alone, without the orbital moments that spin–orbit coupling brings. The real moments on plutonium, and their order, may be quite different, or they may vanish.", "The ground state's band edges weren't searched for again with spin–orbit coupling, so its gap with that may be too wide."]}, "run_times": {"this_property": ["Our DFT code, r²SCAN+U single point with Bader charges (36 atoms, 64 k-points, spin-polarised): 37 s on 16 vCPUs (Intel Xeon)."]}}